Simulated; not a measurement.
{"formula": "Li2CaIrCl8", "space_group": "P-1", "property": "altermagnetism and spin splitting", "method": {"name": "r²SCAN+rVV10", "program": "dft", "known_error": "Its classing of a given order agreed with a second analysis for all 137 antiferromagnets in our tests, so it is as sure as the calculated order and structure."}, "notes": ["In the calculated order, spins are opposed in all of the Ir–Ir pairs at 6.16 Å and in none at 6.26 Å. The real crystal's pattern can be another.", "The values leave out spin–orbit coupling.", "The remaining notes are on the crystal's structure and ground state.", "Without a U, the gap in r²SCAN+rVV10 of a compound with moments on an open d shell can be several times too narrow.", "The magnetic orders were compared without spin–orbit coupling, which is strong on Ir, and can change which is lowest.", "r²SCAN+rVV10 can choose the wrong magnetic order, or give one to a crystal that really has none."], "structure": {"cell": {"a": 6.155, "b": 6.262, "c": 7.753, "alpha": 69.96, "beta": 88.2, "gamma": 79.17}, "sites": [["Li", "2i", 0.4601, 0.3337, 0.1929], ["Ca", "1a", 0, 0, 0], ["Ir", "1b", 0, 0, 0.5], ["Cl", "2i", 0.0793, 0.2625, 0.2139], ["Cl", "2i", 0.1282, 0.2214, 0.6472], ["Cl", "2i", 0.3512, 0.783, 0.5176], ["Cl", "2i", 0.4036, 0.7364, 0.0691]], "relaxed_in": "r²SCAN+rVV10", "starting_structure": "a calculated one from the Alexandria database"}, "values": {"is_altermagnet": false, "largest_spin_moment_within_a_sphere_μB": 0.48}, "ground_state": {"method": "r²SCAN+rVV10", "program": "dft", "energy_above_hull_meV_per_atom": 43, "magnetic_order": "antiferromagnetic"}, "notes_on_the_results": {"notes": ["It isn't an altermagnet, since a translation takes one spin's atoms to the other's, which makes the two spins' bands the same at every k-point. None of the orders that were searched is one."]}}